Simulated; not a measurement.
{"formula": "C18H20N8O2Pd", "space_group": "P-1", "property": "electric field gradients and quadrupole couplings", "method": {"name": "r²SCAN+rVV10", "program": "dft", "known_error": "In our tests on 74 crystals, 83 quadrupole couplings of various elements lay typically 10% from the measured ones, and within 25% four times in five, though small ones can be far off."}, "notes": ["The gradients are for atoms at rest. Vzz is the tensor's principal value of largest size. A coupling is the size of eQVzz/h, for the isotope's tabulated quadrupole moment Q (Stone, IAEA, INDC(NDS)-0833, 2021). A site's number counts its element's sites in the structure's order.", "Our tests had no ²H, and no ¹⁴N in a molecule. Where water or a CH₃, NH₃ or NH₄ group turns, a measured coupling is an average, and can be far smaller.", "The remaining notes are on the crystal's structure and ground state.", "In a crystal of molecules, the gap in r²SCAN+rVV10 was typically 35 to 45% narrower than by G₀W₀ in our tests."], "caution": "Some of these results are doubtful; see the notes after them.", "values": {"sites": {"Pd": {"Vzz_1e21_V_per_m2": null}, "C1": {"Vzz_1e21_V_per_m2": -6.0, "asymmetry": 0.07}, "C2": {"Vzz_1e21_V_per_m2": 3.39, "asymmetry": 0.29}, "C3": {"Vzz_1e21_V_per_m2": 3.25, "asymmetry": 0.11}, "C4": {"Vzz_1e21_V_per_m2": -5.48, "asymmetry": 0.04}, "C5": {"Vzz_1e21_V_per_m2": 3.41, "asymmetry": 0.33}, "C6": {"Vzz_1e21_V_per_m2": 2.89, "asymmetry": 0.53}, "C7": {"Vzz_1e21_V_per_m2": 3.26, "asymmetry": 0.18}, "C8": {"Vzz_1e21_V_per_m2": 2.12, "asymmetry": 0.89}, "C9": {"Vzz_1e21_V_per_m2": 3.1, "asymmetry": 0.15}, "O": {"Vzz_1e21_V_per_m2": -16.7, "asymmetry": 0.92, "isotope": "17O", "quadrupole_coupling_size_MHz": 10.3, "highest_NQR_line_MHz": 2.77}, "N1": {"Vzz_1e21_V_per_m2": -6.98, "asymmetry": 0.14, "Vzz_axis": "towards a neighbouring C", "isotope": "14N", "quadrupole_coupling_size_MHz": 3.45, "highest_NQR_line_MHz": 2.7}, "N2": {"Vzz_1e21_V_per_m2": -6.7, "asymmetry": 0.49, "Vzz_axis": "at 88° to the line to its nearest atom, an H", "isotope": "14N", "quadrupole_coupling_size_MHz": 3.31, "highest_NQR_line_MHz": 2.88}, "N3": {"Vzz_1e21_V_per_m2": -5.67, "asymmetry": 0.64, "Vzz_axis": "at 85° to the line to its nearest atom, an H", "isotope": "14N", "quadrupole_coupling_size_MHz": 2.8, "highest_NQR_line_MHz": 2.55}, "N4": {"Vzz_1e21_V_per_m2": -7.19, "asymmetry": 0.1, "Vzz_axis": "towards a neighbouring C", "isotope": "14N", "quadrupole_coupling_size_MHz": 3.55, "highest_NQR_line_MHz": 2.75}, "H1": {"Vzz_1e21_V_per_m2": 2.64, "asymmetry": 0.06, "isotope": "2H", "quadrupole_coupling_size_MHz": 0.182, "highest_NQR_line_MHz": 0.139}, "H2": {"Vzz_1e21_V_per_m2": 2.68, "asymmetry": 0.06, "isotope": "2H", "quadrupole_coupling_size_MHz": 0.185, "highest_NQR_line_MHz": 0.142}, "H3": {"Vzz_1e21_V_per_m2": 2.62, "asymmetry": 0.04, "isotope": "2H", "quadrupole_coupling_size_MHz": 0.181, "highest_NQR_line_MHz": 0.138}, "H4": {"Vzz_1e21_V_per_m2": 2.82, "asymmetry": 0.07, "isotope": "2H", "quadrupole_coupling_size_MHz": 0.195, "highest_NQR_line_MHz": 0.149}, "H5": {"Vzz_1e21_V_per_m2": 2.61, "asymmetry": 0.07, "isotope": "2H", "quadrupole_coupling_size_MHz": 0.18, "highest_NQR_line_MHz": 0.138}, "H6": {"Vzz_1e21_V_per_m2": 2.77, "asymmetry": 0.2, "isotope": "2H", "quadrupole_coupling_size_MHz": 0.192, "highest_NQR_line_MHz": 0.153}, "H7": {"Vzz_1e21_V_per_m2": 2.71, "asymmetry": 0.06, "isotope": "2H", "quadrupole_coupling_size_MHz": 0.187, "highest_NQR_line_MHz": 0.143}, "H8": {"Vzz_1e21_V_per_m2": 2.53, "asymmetry": 0.23, "isotope": "2H", "quadrupole_coupling_size_MHz": 0.175, "highest_NQR_line_MHz": 0.141}, "H9": {"Vzz_1e21_V_per_m2": 3.75, "asymmetry": 0.16, "isotope": "2H", "quadrupole_coupling_size_MHz": 0.259, "highest_NQR_line_MHz": 0.205}, "H10": {"Vzz_1e21_V_per_m2": 2.84, "asymmetry": 0.06, "isotope": "2H", "quadrupole_coupling_size_MHz": 0.196, "highest_NQR_line_MHz": 0.15}}}, "structure": {"cell": {"a": 4.487, "b": 10.448, "c": 10.755, "alpha": 68.66, "beta": 79.2, "gamma": 89.11}, "sites": [["Pd", "1a", 0, 0, 0], ["C", "2i", 0.105, 0.1807, 0.8502], ["C", "2i", 0.1507, 0.8567, 0.594], ["C", "2i", 0.1649, 0.6463, 0.5396], ["C", "2i", 0.24, 0.0534, 0.1127], ["C", "2i", 0.2633, 0.7987, 0.4846], ["C", "2i", 0.3002, 0.6443, 0.7504], ["C", "2i", 0.3228, 0.6129, 0.9879], ["C", "2i", 0.4036, 0.5692, 0.8784], ["C", "2i", 0.4195, 0.5444, 0.1088], ["O", "2i", 0.4152, 0.1819, 0.5459], ["N", "2i", 0.1676, 0.2852, 0.7591], ["N", "2i", 0.2476, 0.5776, 0.6722], ["N", "2i", 0.2623, 0.7769, 0.7167], ["N", "2i", 0.3851, 0.0815, 0.1789], ["H", "2i", 0.0807, 0.3656, 0.4521], ["H", "2i", 0.0973, 0.1475, 0.3837], ["H", "2i", 0.1665, 0.8526, 0.3947], ["H", "2i", 0.1798, 0.6989, 0.9797], ["H", "2i", 0.2358, 0.963, 0.5632], ["H", "2i", 0.2388, 0.4719, 0.7098], ["H", "2i", 0.2784, 0.5977, 0.4705], ["H", "2i", 0.3632, 0.8296, 0.7644], ["H", "2i", 0.3398, 0.2053, 0.6254], ["H", "2i", 0.3525, 0.5791, 0.1928]], "relaxed_in": "r²SCAN+rVV10", "starting_structure": "a measured one from the Crystallography Open Database"}, "ground_state": {"method": "r²SCAN+rVV10", "program": "dft", "energy_above_hull_meV_per_atom": 208, "magnetic_order": "none"}, "notes_on_the_results": {"notes": ["In 10²¹ V/m², Vzz comes out as +9.36 (asymmetry 0.14) at Pd. That isn't given as a value, since it's what is left of large parts that cancel, on which our codes have disagreed.", "By Löwdin's projections, N1's p orbital along the axis of Vzz holds 1.47 electrons, and the two across it 1.20 each on average; N2's p orbital along the axis of Vzz holds 1.57 electrons, and the two across it 1.24 each on average; N4's p orbital along the axis of Vzz holds 1.47 electrons, and the two across it 1.18 each on average. These counts move charge from anions to cations, so they compare only between sites with like neighbours, and to about 0.03 electron. In our tests such counts followed large changes of a gradient, but not always those of about 10%.", "Where the asymmetry is near 1, Vzz's sign and axis say little."]}, "run_times": {"this_property": ["r²SCAN+rVV10 single point with electric field gradients (49 atoms, 84 k-points): 22 s on 16 vCPUs (AMD EPYC).", "r²SCAN+rVV10 single point (49 atoms, 84 k-points): 30 s on 16 vCPUs (AMD EPYC).", "Together these used 14 vCPU-minutes."]}}